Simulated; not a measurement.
{"material": "amorphous Ge₅₉Ti₄₁ oxide", "family": "optical oxide films and glasses", "design": {"base": "Ti", "second": "Ge", "second_percent": 59, "third": null, "third_percent": 0, "fourth": null, "fourth_percent": 0}, "nominal_atomic_percent": {"Ge": 19.67, "O": 66.67, "Ti": 13.67}, "method": "One cell of this glass, which learned potentials quenched from the melt and DFT then relaxed. One cell's values scatter about the glass's. Springs kept the hot anions from pairing. So fast a quench leaves more disorder than a real glass has, and the composition may really crystallise or unmix. VASP then calculated the cells in r²SCAN+rVV10 at one k-point, without spin. A cell counts as relaxed if no force is over 0.15 eV/Å. A learned potential proposes how the ions follow a strain or a field, and directions in which it slides are pinned. That can leave one cell's modulus a fifth too high. The moduli are Voigt's averages, an upper bound. Neighbours are counted within 1.32 times the cation's usual distance to its three nearest anions, and their means are over the cations. The mean bond length averages each kind of bond's median. The formation energy is from the elements' crystals and molecules, whose runs had their own cutoff and k-meshes, with no correction. The electrons' responses are plain r²SCAN's. The spectrum is of independent electrons on a finer mesh, with the empty bands raised by HSE06's shift. Tauc's line is fitted where α is 30,000 to 200,000 per cm, and no gap is given where it ends well below the cells' lowest transitions. The index is at 633 nm, from ε∞ in a finite field, with that spectrum's dispersion.", "check_against_measurements": {"summary": "Against measurements on dense films and bulk glasses of oxides and oxynitrides, this method's mean error, and its root-mean-square error in a change, were: density 1% low and 5% (45 cases); Young's modulus 18% low and 21% (29 cases); index 1% high and 3% (34 cases); dielectric constant κ 3% low and 37% (76 cases); Tauc gap 13% low and 23% (31 cases, and 1 with no value). Over amorphous materials of all sorts, they were 1% high and 2% for 50 bond lengths, and 1% high and 13% for 53 coordination numbers. No formation energy or thermal conductivity was compared.", "properties": {"density": {"bar": "met", "least_change_taken_as_resolved": "12%"}, "Young's modulus": {"bar": "missed, with an error in a change of 21% (23% among films), against a bar of 11% and 64% for predicting no change", "least_change_taken_as_resolved": "26%"}, "refractive index": {"bar": "missed, with an error in a change of 4.1% among films, against a bar of 3.5% and 19% for predicting no change", "least_change_taken_as_resolved": "7%"}, "dielectric constant κ": {"bar": "missed, with an error in a change of 37% (45% among films), against a bar of 15% and 90% for predicting no change", "least_change_taken_as_resolved": "57%"}, "Tauc gap": {"bar": "missed, with an error in a change of 23%, against a bar of 9% and 39% for predicting no change", "least_change_taken_as_resolved": "26%"}, "mean bond length": {"bar": "missed, with an error in a change of 2.7% among films, against a bar of 2% and 22% for predicting no change", "least_change_taken_as_resolved": "4%"}, "mean coordination number": {"bar": "missed, with an error in a change of 13% (15% among films), against a bar of 10% and 69% for predicting no change", "least_change_taken_as_resolved": "17%"}}}, "atoms_in_the_cell": {"Ge": 20, "O": 68, "Ti": 14}, "density_g_per_cm3": 3.932, "youngs_modulus_gpa": 65.586, "mean_coordination": 4.5, "mean_bond_length_angstrom": 1.802, "formation_energy_ev_per_atom": -2.359, "bulk_modulus_gpa": 36.918, "shear_modulus_gpa": 27.239, "failures": [], "structure_from_the_learned_potential": {"cubic_cell_side_angstrom": 11.095, "positions_angstrom": {"Ge": [[2.252, 3.42, 6.938], [10.291, 7.22, 0.348], [0.439, 0.078, 2.49], [9.37, 9.484, 9.376], [5.298, 2.79, 3.584], [2.542, 10.926, 9.137], [1.831, 7.773, 9.717], [5.588, 5.249, 8.324], [7.545, 9.919, 5.016], [0.466, 5.096, 8.751], [6.711, 8.165, 9.095], [5.427, 6.204, 3.058], [7.554, 2.074, 5.51], [6.826, 2.357, 8.455], [10.343, 9.367, 6.484], [2.222, 8.896, 5.244], [0.389, 6.391, 4.184], [9.32, 4.43, 4.925], [0.029, 0.931, 10.518], [3.949, 10.588, 0.912]], "O": [[4.966, 4.984, 9.989], [3.397, 8.274, 6.459], [1.432, 1.163, 3.463], [10.105, 7.411, 3.97], [8.183, 3.137, 9.166], [1.264, 6.415, 2.594], [3.578, 11.024, 7.758], [3.55, 3.036, 3.112], [3.252, 2.599, 0.239], [8.022, 0.723, 0.767], [3.669, 0.11, 10.413], [1.246, 1.014, 9.247], [6.157, 7.409, 10.582], [5.732, 4.503, 2.685], [7.643, 9.691, 10.022], [10.347, 2.48, 10.639], [6.95, 6.96, 2.78], [1.613, 7.034, 5.31], [4.704, 1.508, 4.7], [1.058, 7.456, 0.245], [10.116, 7.636, 6.67], [7.802, 9.57, 3.29], [6.865, 6.465, 8.165], [7.993, 4.264, 0.594], [9.163, 2.781, 5.487], [10.108, 10.62, 10.58], [10.469, 5.493, 0.618], [1.229, 6.668, 8.497], [9.251, 7.96, 1.482], [7.214, 1.375, 7.068], [4.427, 6.939, 1.827], [8.926, 2.531, 2.638], [1.181, 3.595, 1.806], [10.35, 10.115, 8.065], [2.205, 1.915, 6.102], [5.669, 10.362, 0.92], [4.718, 6.356, 4.634], [2.879, 8.497, 3.649], [1.664, 9.392, 9.184], [7.733, 7.988, 5.28], [0.662, 4.017, 7.411], [3.121, 9.066, 0.896], [3.509, 7.413, 9.935], [6.448, 2.166, 2.375], [8.543, 4.953, 3.443], [0.799, 9.467, 2.365], [7.489, 0.678, 4.425], [9.959, 7.892, 9.887], [2.845, 4.582, 5.767], [5.905, 3.659, 7.721], [9.09, 10.306, 5.738], [8.178, 8.474, 8.116], [3.163, 3.403, 8.449], [9.895, 5.157, 9.169], [6.544, 3.335, 4.812], [6.156, 1.286, 9.64], [8.615, 5.368, 6.225], [5.377, 8.996, 8.339], [9.867, 0.107, 2.806], [11.032, 4.789, 4.685], [5.996, 10.007, 5.834], [3.06, 5.304, 0.507], [4.28, 5.99, 7.481], [0.707, 9.7, 5.581], [1.334, 4.44, 10.166], [3.491, 0.56, 2.182], [0.972, 0.838, 0.949], [3.198, 10.454, 5.258]], "Ti": [[7.636, 3.82, 2.287], [4.583, 6.602, 0.006], [4.57, 9.739, 6.899], [2.511, 2.21, 1.892], [3.462, 6.265, 5.91], [9.243, 3.886, 10.38], [6.786, 0.055, 10.851], [2.072, 8.234, 2.104], [8.376, 7.081, 6.711], [1.239, 5.136, 1.04], [2.972, 1.055, 4.695], [3.214, 3.952, 10.202], [8.464, 7.842, 3.151], [8.246, 0.906, 2.604]]}}, "structure_relaxed_by_dft": {"cubic_cell_side_angstrom": 11.068, "positions_angstrom": {"Ge": [[2.234, 3.414, 6.919], [10.278, 7.201, 0.334], [0.413, 0.06, 2.491], [9.349, 9.468, 9.345], [5.278, 2.8, 3.569], [2.564, 10.921, 9.125], [1.836, 7.764, 9.689], [5.567, 5.228, 8.316], [7.525, 9.872, 4.971], [0.449, 5.097, 8.734], [6.699, 8.143, 9.084], [5.395, 6.209, 3.076], [7.56, 2.046, 5.469], [6.796, 2.343, 8.419], [10.322, 9.37, 6.458], [2.232, 8.879, 5.234], [0.404, 6.375, 4.184], [9.324, 4.409, 4.934], [0.03, 0.942, 10.49], [3.954, 10.547, 0.939]], "O": [[4.962, 4.949, 9.987], [3.397, 8.268, 6.47], [1.409, 1.152, 3.46], [10.097, 7.402, 3.961], [8.123, 3.146, 9.176], [1.283, 6.374, 2.596], [3.577, 11.033, 7.724], [3.519, 3.022, 3.094], [3.225, 2.552, 0.227], [7.983, 0.756, 0.692], [3.731, 0.068, 10.386], [1.274, 1.047, 9.243], [6.136, 7.377, 10.574], [5.691, 4.501, 2.696], [7.615, 9.647, 10.019], [10.325, 2.499, 10.621], [6.934, 6.909, 2.743], [1.619, 7.021, 5.319], [4.683, 1.543, 4.713], [1.072, 7.425, 0.246], [10.105, 7.632, 6.655], [7.757, 9.505, 3.242], [6.836, 6.454, 8.151], [7.942, 4.325, 0.604], [9.181, 2.736, 5.436], [10.081, 10.601, 10.558], [10.441, 5.473, 0.637], [1.227, 6.662, 8.466], [9.233, 7.945, 1.461], [7.231, 1.362, 7.042], [4.376, 6.938, 1.853], [8.895, 2.543, 2.568], [1.129, 3.549, 1.806], [10.316, 10.134, 8.036], [2.168, 1.9, 6.1], [5.679, 10.329, 0.991], [4.745, 6.361, 4.677], [2.902, 8.458, 3.643], [1.667, 9.392, 9.163], [7.728, 7.951, 5.267], [0.641, 4.015, 7.391], [3.109, 9.031, 0.883], [3.513, 7.371, 9.908], [6.422, 2.171, 2.342], [8.551, 4.959, 3.449], [0.805, 9.423, 2.387], [7.464, 0.66, 4.369], [9.978, 7.883, 9.843], [2.843, 4.568, 5.74], [5.884, 3.649, 7.671], [9.07, 10.289, 5.686], [8.173, 8.457, 8.096], [3.152, 3.41, 8.428], [9.848, 5.16, 9.164], [6.575, 3.328, 4.769], [6.107, 1.265, 9.585], [8.62, 5.328, 6.247], [5.369, 8.997, 8.33], [9.801, 0.109, 2.754], [11.039, 4.765, 4.683], [5.974, 9.97, 5.782], [3.064, 5.267, 0.534], [4.236, 5.985, 7.509], [0.717, 9.7, 5.556], [1.336, 4.453, 10.15], [3.472, 0.552, 2.197], [0.976, 0.81, 0.949], [3.203, 10.437, 5.226]], "Ti": [[7.616, 3.855, 2.294], [4.567, 6.573, 0.03], [4.57, 9.735, 6.887], [2.478, 2.192, 1.883], [3.455, 6.253, 5.924], [9.196, 3.895, 10.378], [6.725, 0.039, 10.811], [2.085, 8.192, 2.105], [8.376, 7.055, 6.704], [1.229, 5.094, 1.05], [2.953, 1.062, 4.688], [3.212, 3.931, 10.189], [8.45, 7.801, 3.124], [8.179, 0.931, 2.533]]}}, "run_times": ["melt and quench on the learned potential PET-MAD-S 1.6 (with VASP's single points, to correct its pressure), 6 runs (99 to 102 atoms): 7,700 to 10,355 s each on 4 vCPUs (AMD EPYC).", "r²SCAN+rVV10 relaxation in VASP, 6 runs (99 to 102 atoms): 899 to 3,751 s each on 16 vCPUs (AMD EPYC, Intel Xeon).", "r²SCAN response to a field in VASP, 4 runs (102 atoms): 1,910 to 3,862 s each on 16 vCPUs (AMD EPYC).", "r²SCAN+rVV10 force constants in VASP, 4 runs (102 atoms): 1,395 to 1,900 s each on 16 vCPUs (AMD EPYC).", "r²SCAN+rVV10 elastic constants in VASP, 6 runs (99 to 102 atoms): 1,577 to 3,533 s each on 16 vCPUs (AMD EPYC, Intel Xeon).", "HSE06 levels in VASP, 4 runs (102 atoms): 337 to 503 s each on 16 vCPUs (AMD EPYC, Intel Xeon).", "r²SCAN optical spectrum in VASP, 4 runs (102 atoms): 819 to 1,190 s each on 16 vCPUs (AMD EPYC)."]}